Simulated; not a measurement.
{"formula": "SrAg2MnS4", "space_group": "I-42m", "property": "electric field gradients and quadrupole couplings", "method": {"name": "r²SCAN", "program": "dft", "known_error": "In our tests on 74 crystals, none a known magnet or with a U, 83 quadrupole couplings lay typically 10% from the measured ones, but small ones can be far off, and in four salts with nearly degenerate d orbitals Fe's Mössbauer splittings were mostly 1.6 to 3 times too large."}, "notes": ["The gradients are for atoms at rest. Vzz is the tensor's principal value of largest size. A coupling is the size of eQVzz/h, for the isotope's tabulated quadrupole moment Q (Stone, IAEA, INDC(NDS)-0833, 2021).", "The gradients are those of the magnetic state, whose order, uneven filling of the orbitals or slight distortion can give a site a gradient or an asymmetry that the structure's symmetry forbids. Where it makes a site's atoms differ, the largest is given. An NQR line leaves out the hyperfine field of that order, which would split it.", "The remaining notes are on the crystal's structure and ground state.", "Without a U, r²SCAN can turn an insulating sulfide or selenide with moments into a metal, as r²SCAN did GaV₄S₈ in our tests, though most such metals had no gap in HSE06 either.", "r²SCAN can give a metal moments that are too large, or that the real one lacks, and can choose the wrong order."], "caution": "Some of these results are doubtful; see the notes after them.", "values": {"sites": {"Ag": {"Vzz_1e21_V_per_m2": 9.69, "asymmetry": 0.0}, "Sr": {"Vzz_1e21_V_per_m2": -1.69, "asymmetry": 0.0, "isotope": "87Sr", "quadrupole_coupling_size_MHz": 12.4, "highest_NQR_line_MHz": 2.07}, "Mn": {"Vzz_1e21_V_per_m2": -0.52, "asymmetry": 0.01, "Vzz_axis": "along c", "isotope": "55Mn", "quadrupole_coupling_size_MHz": 4.12, "highest_NQR_line_MHz": 1.24}, "S": {"Vzz_1e21_V_per_m2": 8.16, "asymmetry": 0.98, "isotope": "33S", "quadrupole_coupling_size_MHz": 13.7, "highest_NQR_line_MHz": 7.87}}}, "structure": {"cell": {"a": 6.801, "c": 7.513}, "sites": [["Ag", "4d", 0, 0.5, 0.25], ["Sr", "2a", 0, 0, 0], ["Mn", "2b", 0, 0, 0.5], ["S", "8i", 0.1992, 0.1992, 0.3338]], "relaxed_in": "r²SCAN", "starting_structure": "a calculated one from the Alexandria database"}, "ground_state": {"method": "r²SCAN", "program": "dft", "energy_above_hull_meV_per_atom": 80, "magnetic_order": "ferromagnetic"}, "notes_on_the_results": {"notes": ["By Löwdin's projections, Mn's d orbitals hold 5.39 electrons, and dxy + dx²−y² − (dxz + dyz)/2 − dz² is −0.09, with z along the axis of Vzz. These counts move charge from anions to cations, so they compare only between sites with like neighbours, and to about 0.03 electron. A positive imbalance makes Vzz more positive, but uneven p orbitals, which aren't counted, often outweigh it.", "At Ag, Sr and S, a coarser mesh of k-points may change the gradient by up to a quarter, or by 0.04 × 10²¹ V/m² where it is small.", "Where the asymmetry is near 1, Vzz's sign and axis say little.", "The remaining notes are on the crystal's structure and ground state.", "The crystal's relaxation began in space group I222 with 8 atoms in the primitive cell, and ended within 0.03 Å of the higher symmetry of space group I-42m."]}, "run_times": {"this_property": ["r²SCAN single point with electric field gradients, 2 runs (8 atoms, spin-polarised): 67 s (11×11×11 k-mesh) and 1.7 min (2,304 k-points) on 16 vCPUs (AMD EPYC).", "r²SCAN single point (8 atoms, 8×8×8 k-mesh, spin-polarised): 39 s on 16 vCPUs (AMD EPYC).", "Together these used 55 vCPU-minutes."]}}